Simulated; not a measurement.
{"formula": "Ca2Ir2InSn3", "space_group": "Cm", "property": "relaxed structure and formation energy", "method": {"name": "r²SCAN", "program": "dft", "known_error": "On alloys and other crystals with few anions or none in our tests, it missed measured formation enthalpies by 0.05 eV per atom and volumes by 1.5% on average. Its competing phases and elements may have used one too. Put on one zero, their energies agreed within 0.13 meV per atom in nine of ten, but about one magnetic run in fifty ended in another state."}, "notes": ["A learned potential took the relaxation's first steps, and DFT finished it. No distortion of lower symmetry was looked for, except any that an order of spins or orbitals brings, so the crystal may be unstable against one.", "The values with spin–orbit coupling rest on a further run, with no atom moved. All the others leave it out.", "The hull is built from a list of measured and predicted phases of these elements, in the same method. Most of those were relaxed by a learned potential and then loosely by DFT, which in a few left the potential's cell as it was.", "In our tests the cohesive energies of 22 transition metals missed by 0.4 eV per atom on average, and a compound carries its elements' errors in proportion.", "The states at the Fermi level are averaged over about 0.1 eV.", "A label such as Ca1 counts that element's sites, in the structure's order.", "The formation energy is relative to fcc Ca, fcc Ir, tetragonal In and grey Sn.", "Our list of phases has no other structure of this formula, so none was compared.", "r²SCAN puts grey tin, the reference for Sn, about 0.1 eV per atom too far below white tin, the metal (against the real difference in Mehl et al., arXiv:2010.07168). So a metal's formation energy can be about 0.1 eV too high for each Sn atom, as our fit to measured intermetallics also finds, with a wide scatter. That changes its energy above the hull only where elemental Sn is a competing phase."], "structure": {"cell": {"a": 10.799, "b": 4.354, "c": 7.58, "beta": 90.33}, "sites": [["Ca", "2a", 0, 0, 0], ["Ca", "2a", 0.1354, 0, 0.5013], ["Ir", "2a", 0.279, 0, 0.9974], ["Ir", "2a", 0.8549, 0, 0.5085], ["In", "2a", 0.4257, 0, 0.2985], ["Sn", "2a", 0.4218, 0, 0.7012], ["Sn", "2a", 0.7116, 0, 0.8014], ["Sn", "2a", 0.7183, 0, 0.2058]], "relaxed_in": "r²SCAN", "before_relaxation": {"source": "a calculated one from the Open Quantum Materials Database", "space_group": "Cm", "cell": {"a": 10.81, "b": 4.372, "c": 7.679, "beta": 90.4}, "sites": [["Ca", "2a", 0, 0, 0], ["Ca", "2a", 0.1362, 0, 0.4993], ["Ir", "2a", 0.2796, 0, 0.9951], ["Ir", "2a", 0.8547, 0, 0.5055], ["In", "2a", 0.426, 0, 0.2965], ["Sn", "2a", 0.4241, 0, 0.6997], ["Sn", "2a", 0.7121, 0, 0.799], ["Sn", "2a", 0.7161, 0, 0.2037]]}}, "values": {"formation_energy_eV_per_atom": -0.622, "energy_above_hull_meV_per_atom": 0, "cohesive_energy_eV_per_atom": 4.45, "band_gap_eV": 0.0, "states_at_fermi_level_per_eV_per_atom": 0.39, "unenhanced_sommerfeld_coefficient_mJ_per_K2_per_mol_of_atoms": 0.93, "density_g_per_cm3": 8.72, "volume_Å3_per_atom": 22.27, "magnetic_order": "none", "formation_energy_with_spin_orbit_eV_per_atom": -0.613, "band_gap_with_spin_orbit_eV": 0.0, "states_at_fermi_level_with_spin_orbit_per_eV_per_atom": 0.39, "dimensions_of_bonding": 3, "is_polar": true, "nearest_neighbours_Å": {"Ir–Sn": 2.71, "Ir–In": 2.77, "Ca–Ir": 3.01}, "neighbours": {"Ca1": "3 Ir (1 at 3.01 and 2 at 3.23 Å), 2 In at 3.24 Å and 8 Sn at 3.25 to 3.56 Å", "Ca2": "3 Ir (1 at 3.03 and 2 at 3.22 Å), 7 Sn (4 at 3.25, 1 at 3.44 and 2 at 3.52 Å) and 3 In (2 at 3.49 and 1 at 3.50 Å)", "Ir1": "5 Sn (3 at 2.73 and 2 at 2.77 Å), 1 In at 2.77 Å and 3 Ca (1 at 3.01 and 2 at 3.23 Å)", "Ir2": "4 Sn (1 at 2.71 and 3 at 2.72 Å), 2 In at 2.81 Å and 3 Ca (1 at 3.03 and 2 at 3.22 Å)", "In": "3 Ir (1 at 2.77 and 2 at 2.81 Å), 4 Sn (1 at 3.05, 2 at 3.20 and 1 at 3.24 Å) and 5 Ca (2 at 3.24, 2 at 3.49 and 1 at 3.50 Å)", "Sn1": "3 Ir (2 at 2.72 and 1 at 2.73 Å), 1 In at 3.05 Å, 3 Sn (1 at 3.22 and 2 at 3.24 Å) and 5 Ca (2 at 3.25, 1 at 3.44 and 2 at 3.52 Å)", "Sn2": "3 Ir (1 at 2.71 and 2 at 2.73 Å), 4 Sn (1 at 3.07, 1 at 3.22 and 2 at 3.24 Å) and 5 Ca (2 at 3.25, 1 at 3.45 and 2 at 3.50 Å)", "Sn3": "3 Ir (1 at 2.72 and 2 at 2.77 Å), 1 Sn at 3.07 Å, 3 In (2 at 3.20 and 1 at 3.24 Å) and 5 Ca (2 at 3.25, 1 at 3.43 and 2 at 3.56 Å)"}, "lowest_mixture_of_other_formulas": [{"formula": "CaIrSn2", "space_group": "Cmcm", "share_of_atoms": 0.5, "formation_energy_eV_per_atom": -0.629, "structure_is_from": "the Materials Project"}, {"formula": "CaIrInSn", "space_group": "Cmc2_1", "share_of_atoms": 0.5, "formation_energy_eV_per_atom": -0.609, "structure_is_from": "OQMD"}], "energy_above_that_mixture_meV_per_atom": -3}, "notes_on_the_results": {"notes": ["The relaxed crystal is itself among the listed phases, one from OQMD.", "No lower state came from starting with parallel or opposed spins."]}, "run_times": {"relaxation_and_ground_state": ["The learned potential PET-MAD, first guess at the structure, which DFT may not use (8 atoms): 16 s on 4 vCPUs (AMD EPYC).", "r²SCAN single point, 7 runs (8 atoms): from 19 s (200 k-points, light settings) to 32 s (200 k-points, spin-polarised, light settings) on 4 vCPUs (AMD EPYC), summing to 3.0 min.", "r²SCAN single point, 5 runs: from 14 s (8 atoms, 540 k-points) to 30 s (16 atoms, 120 k-points, spin-polarised, light settings) on 16 vCPUs (AMD EPYC), summing to 1.7 min.", "r²SCAN relaxation, 2 runs (8 atoms): 24 s (240 k-points, 7 steps) and 36 s (540 k-points, 4 steps) on 16 vCPUs (AMD EPYC).", "r²SCAN single point with band energies (8 atoms, 240 k-points, bands at 353 k-points): 22 s on 16 vCPUs (AMD EPYC).", "r²SCAN single point with density of states (8 atoms, 108 k-points, 864-point k-mesh for the density of states): 20 s on 16 vCPUs (AMD EPYC).", "r²SCAN+SOC single point with density of states (8 atoms, 108 k-points, 864-point k-mesh for the density of states): 62 s on 16 vCPUs (AMD EPYC).", "Together these used 84 vCPU-minutes."]}}